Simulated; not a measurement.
{"material": "amorphous Ga₀.₉Ta₀.₁O₁.₆ on 4H-SiC", "family": "amorphous insulators on GaN and silicon carbide", "design": {"channel": "4H-SiC", "host": "Ga", "guest": "Ta", "share": 0.1, "nitrogen": 0}, "what": "one periodic stack of amorphous Ga₀.₉Ta₀.₁O₁.₆ and 4H-SiC(0001), with two interfaces", "formula": "Ga38Ta4C120H24O79Si120", "method": "Quenched from the melt with the learned potential PET-MAD, and partly relaxed in r²SCAN with the channel's inner planes held. The barriers use this stack's line-up, HSE06 edges for the channel, and dielectric-dependent PBE0 edges for the vibrating glass. The channel is two mirrored halves, whose backs are capped with hydrogen and face each other across a gap.", "check_against_measurements": {"summary": "Barriers for holes were compared with 18 photoemission values from three groups, mostly of simple oxides on GaN. A change of insulator within one group's values was 0.63 eV off, against 1.03 eV for predicting no change, but among the metal oxides alone it was hardly better than predicting no change. Barriers for electrons failed the same check (1.6 eV off, no better than no change), and oxynitrides, the interface's own dipole and the other properties are unchecked.", "properties": {"barrier for holes": {"bar": "missed, with an error in a change of 0.63 eV, where 0.5 was allowed and predicting no change gives 1.03", "least_change_taken_as_resolved": "0.65 eV"}}, "failed": {"barrier for electrons": "an error in a change of 1.63 eV, against a bar of 0.50 and 1.60 for predicting no change"}}, "known_limit": "Against 12 measured cases on GaN and SiC, ten of this method's conduction edges were within about 0.8 eV, as often high as low. MgO's was about 3 eV too low, and that of an oxide of Al and Ti 1.5 eV too high. So a change in the barrier for electrons between insulators was no better than predicting none.", "caveats": ["By our own rule, a cell is partly crystallised if its cations' strongest Bragg peak is over half a perfect crystal's. Glassy ones have 0.15 to 0.4 of it, and some lie between.", "The hybrid's gaps of these glasses can miss those of real films by about 2 eV either way. Silica's is 9.9 eV against a measured 8.9 (Afanas'ev and Stesmans, 2000), and MgO's barriers on GaN are 2.3 eV for holes and 0.1 for electrons, against a measured 1.2 and 2.8 (Supardan and colleagues, 2019)."], "quench_ps": 13.8, "partly_crystallised": false, "strongest_bragg_peak_of_the_cations": 0.31, "barriers_ev": {"electrons": -0.841, "holes": 2.706}, "r2scan_gap_at_one_k_point_ev": 1.839, "largest_force_left_ev_angstrom": 0.06, "structure_from_learned_potential": {"lattice_angstrom": [[9.228, 5.328, 0.0], [-9.228, 5.328, 0.0], [0.0, 0.0, 45.1]], "sites_fractional": [["Si", 0.9991, 0.4992, 0.6072], ["Si", 0.1656, 0.8365, 0.6078], ["Si", 0.0025, 0.0027, 0.6086], ["Si", 0.1693, 0.3374, 0.6078], ["Si", 0.335, 0.6721, 0.607], ["Si", 0.3336, 0.1702, 0.6077], ["Si", 0.4983, 0.5037, 0.607], ["Si", 0.6673, 0.8352, 0.6097], ["Si", 0.501, 0.0029, 0.6081], ["Si", 0.6663, 0.3356, 0.6064], ["Si", 0.8367, 0.6674, 0.6076], ["Si", 0.8393, 0.1703, 0.6094], ["C", 0.1664, 0.6693, 0.5941], ["C", 0.3333, 0.0027, 0.594], ["C", 0.1671, 0.1697, 0.5941], ["C", 0.3334, 0.5042, 0.5935], ["C", 0.5019, 0.8364, 0.5938], ["C", 0.4993, 0.3361, 0.5934], ["C", 0.6683, 0.6683, 0.5947], ["C", 0.8347, 0.001, 0.595], ["C", 0.6693, 0.1686, 0.5947], ["C", 0.834, 0.5008, 0.593], ["C", 0.0003, 0.836, 0.5938], ["C", 0.0035, 0.3359, 0.5935], ["Si", 0.1666, 0.6672, 0.552], ["Si", 0.3332, 0.0004, 0.5521], ["Si", 0.1663, 0.167, 0.5521], ["Si", 0.333, 0.5007, 0.5516], ["Si", 0.5006, 0.834, 0.5521], ["Si", 0.4997, 0.3337, 0.5517], ["Si", 0.6671, 0.6672, 0.5523], ["Si", 0.8334, 0.0, 0.5527], ["Si", 0.6673, 0.1667, 0.5524], ["Si", 0.8334, 0.5001, 0.5516], ["Si", 1.0, 0.8339, 0.5519], ["Si", 0.0005, 0.3334, 0.5519], ["C", 0.1667, 0.5, 0.538], ["C", 0.3333, 0.8333, 0.538], ["C", 0.1667, 1.0, 0.538], ["C", 0.3333, 0.3333, 0.538], ["C", 0.5, 0.6667, 0.538], ["C", 0.5, 0.1667, 0.538], ["C", 0.6667, 0.5, 0.538], ["C", 0.8333, 0.8333, 0.538], ["C", 0.6667, 1.0, 0.538], ["C", 0.8333, 0.3333, 0.538], ["C", 0.0, 0.6667, 0.538], ["C", 0.0, 0.1667, 0.538], ["Si", 0.1667, 0.5, 0.496], ["Si", 0.3333, 0.8333, 0.496], ["Si", 0.1667, 1.0, 0.496], ["Si", 0.3333, 0.3333, 0.496], ["Si", 0.5, 0.6667, 0.496], ["Si", 0.5, 0.1667, 0.496], ["Si", 0.6667, 0.5, 0.496], ["Si", 0.8333, 0.8333, 0.496], ["Si", 0.6667, 1.0, 0.496], ["Si", 0.8333, 0.3333, 0.496], ["Si", 0.0, 0.6667, 0.496], ["Si", 0.0, 0.1667, 0.496], ["C", 0.1667, 0.6667, 0.482], ["C", 0.3333, 0.0, 0.482], ["C", 0.1667, 0.1667, 0.482], ["C", 0.3333, 0.5, 0.482], ["C", 0.5, 0.8333, 0.482], ["C", 0.5, 0.3333, 0.482], ["C", 0.6667, 0.6667, 0.482], ["C", 0.8333, 0.0, 0.482], ["C", 0.6667, 0.1667, 0.482], ["C", 0.8333, 0.5, 0.482], ["C", 0.0, 0.8333, 0.482], ["C", 0.0, 0.3333, 0.482], ["Si", 0.1667, 0.6667, 0.4401], ["Si", 0.3333, 0.0, 0.4401], ["Si", 0.1667, 0.1667, 0.4401], ["Si", 0.3333, 0.5, 0.4401], ["Si", 0.5, 0.8333, 0.4401], ["Si", 0.5, 0.3333, 0.4401], ["Si", 0.6667, 0.6667, 0.4401], ["Si", 0.8333, 0.0, 0.4401], ["Si", 0.6667, 0.1667, 0.4401], ["Si", 0.8333, 0.5, 0.4401], ["Si", 0.0, 0.8333, 0.4401], ["Si", 0.0, 0.3333, 0.4401], ["C", 1.0, 0.5, 0.4263], ["C", 0.1667, 0.8333, 0.4263], ["C", 0.0, 0.0, 0.4263], ["C", 0.1667, 0.3333, 0.4263], ["C", 0.3333, 0.6667, 0.4263], ["C", 0.3333, 0.1667, 0.4263], ["C", 0.5, 0.5, 0.4263], ["C", 0.6667, 0.8333, 0.4263], ["C", 0.5, 1.0, 0.4263], ["C", 0.6667, 0.3333, 0.4263], ["C", 0.8333, 0.6667, 0.4263], ["C", 0.8333, 0.1667, 0.4263], ["Si", 1.0, 0.5, 0.3843], ["Si", 0.1667, 0.8333, 0.3843], ["Si", 0.0, 0.0, 0.3843], ["Si", 0.1667, 0.3333, 0.3843], ["Si", 0.3333, 0.6667, 0.3843], ["Si", 0.3333, 0.1667, 0.3843], ["Si", 0.5, 0.5, 0.3843], ["Si", 0.6667, 0.8333, 0.3843], ["Si", 0.5, 1.0, 0.3843], ["Si", 0.6667, 0.3333, 0.3843], ["Si", 0.8333, 0.6667, 0.3843], ["Si", 0.8333, 0.1667, 0.3843], ["C", 0.1667, 0.6667, 0.3703], ["C", 0.3333, 0.0, 0.3703], ["C", 0.1667, 0.1667, 0.3703], ["C", 0.3333, 0.5, 0.3703], ["C", 0.5, 0.8333, 0.3703], ["C", 0.5, 0.3333, 0.3703], ["C", 0.6667, 0.6667, 0.3703], ["C", 0.8333, 0.0, 0.3703], ["C", 0.6667, 0.1667, 0.3703], ["C", 0.8333, 0.5, 0.3703], ["C", 0.0, 0.8333, 0.3703], ["C", 0.0, 0.3333, 0.3703], ["H", 0.1667, 0.6667, 0.3466], ["H", 0.3333, 0.0, 0.3466], ["H", 0.1667, 0.1667, 0.3466], ["H", 0.3333, 0.5, 0.3466], ["H", 0.5, 0.8333, 0.3466], ["H", 0.5, 0.3333, 0.3466], ["H", 0.6667, 0.6667, 0.3466], ["H", 0.8333, 0.0, 0.3466], ["H", 0.6667, 0.1667, 0.3466], ["H", 0.8333, 0.5, 0.3466], ["H", 0.0, 0.8333, 0.3466], ["H", 0.0, 0.3333, 0.3466], ["Si", 0.9992, 0.5035, 0.0002], ["Si", 0.1658, 0.8378, 0.9985], ["Si", 0.9998, 0.0005, 0.0003], ["Si", 0.1655, 0.3367, 0.0], ["Si", 0.3293, 0.6674, 0.9997], ["Si", 0.33, 0.1687, 0.9993], ["Si", 0.4985, 0.5018, 0.9994], ["Si", 0.666, 0.8372, 0.0], ["Si", 0.5015, 0.0028, 0.9999], ["Si", 0.6665, 0.3387, 0.9999], ["Si", 0.8318, 0.6688, 0.9999], ["Si", 0.8325, 0.1733, 0.0001], ["C", 0.1647, 0.6702, 0.0136], ["C", 0.3341, 0.0032, 0.0131], ["C", 0.1646, 0.1687, 0.014], ["C", 0.3333, 0.5024, 0.0139], ["C", 0.4985, 0.8343, 0.0135], ["C", 0.4986, 0.3352, 0.0133], ["C", 0.6647, 0.6692, 0.0135], ["C", 0.8331, 0.0046, 0.0133], ["C", 0.6659, 0.1711, 0.014], ["C", 0.8327, 0.503, 0.014], ["C", 0.9986, 0.8341, 0.0142], ["C", 0.9993, 0.3367, 0.014], ["Si", 0.1661, 0.6675, 0.0555], ["Si", 0.3334, 0.0006, 0.0552], ["Si", 0.1663, 0.1669, 0.0557], ["Si", 0.3336, 0.5005, 0.0556], ["Si", 0.4996, 0.8331, 0.0556], ["Si", 0.4996, 0.3334, 0.0555], ["Si", 0.6661, 0.6671, 0.0556], ["Si", 0.8335, 0.001, 0.0556], ["Si", 0.6664, 0.1676, 0.0558], ["Si", 0.8335, 0.5007, 0.0558], ["Si", 0.9999, 0.8332, 0.0557], ["Si", 0.9999, 0.3337, 0.0558], ["C", 0.1667, 0.5, 0.0697], ["C", 0.3333, 0.8333, 0.0697], ["C", 0.1667, 1.0, 0.0697], ["C", 0.3333, 0.3333, 0.0697], ["C", 0.5, 0.6667, 0.0697], ["C", 0.5, 0.1667, 0.0697], ["C", 0.6667, 0.5, 0.0697], ["C", 0.8333, 0.8333, 0.0697], ["C", 0.6667, 1.0, 0.0697], ["C", 0.8333, 0.3333, 0.0697], ["C", 0.0, 0.6667, 0.0697], ["C", 0.0, 0.1667, 0.0697], ["Si", 0.1667, 0.5, 0.1117], ["Si", 0.3333, 0.8333, 0.1117], ["Si", 0.1667, 1.0, 0.1117], ["Si", 0.3333, 0.3333, 0.1117], ["Si", 0.5, 0.6667, 0.1117], ["Si", 0.5, 0.1667, 0.1117], ["Si", 0.6667, 0.5, 0.1117], ["Si", 0.8333, 0.8333, 0.1117], ["Si", 0.6667, 1.0, 0.1117], ["Si", 0.8333, 0.3333, 0.1117], ["Si", 0.0, 0.6667, 0.1117], ["Si", 0.0, 0.1667, 0.1117], ["C", 0.1667, 0.6667, 0.1256], ["C", 0.3333, 0.0, 0.1256], ["C", 0.1667, 0.1667, 0.1256], ["C", 0.3333, 0.5, 0.1256], ["C", 0.5, 0.8333, 0.1256], ["C", 0.5, 0.3333, 0.1256], ["C", 0.6667, 0.6667, 0.1256], ["C", 0.8333, 0.0, 0.1256], ["C", 0.6667, 0.1667, 0.1256], ["C", 0.8333, 0.5, 0.1256], ["C", 0.0, 0.8333, 0.1256], ["C", 0.0, 0.3333, 0.1256], ["Si", 0.1667, 0.6667, 0.1675], ["Si", 0.3333, 0.0, 0.1675], ["Si", 0.1667, 0.1667, 0.1675], ["Si", 0.3333, 0.5, 0.1675], ["Si", 0.5, 0.8333, 0.1675], ["Si", 0.5, 0.3333, 0.1675], ["Si", 0.6667, 0.6667, 0.1675], ["Si", 0.8333, 0.0, 0.1675], ["Si", 0.6667, 0.1667, 0.1675], ["Si", 0.8333, 0.5, 0.1675], ["Si", 0.0, 0.8333, 0.1675], ["Si", 0.0, 0.3333, 0.1675], ["C", 1.0, 0.5, 0.1813], ["C", 0.1667, 0.8333, 0.1813], ["C", 0.0, 0.0, 0.1813], ["C", 0.1667, 0.3333, 0.1813], ["C", 0.3333, 0.6667, 0.1813], ["C", 0.3333, 0.1667, 0.1813], ["C", 0.5, 0.5, 0.1813], ["C", 0.6667, 0.8333, 0.1813], ["C", 0.5, 1.0, 0.1813], ["C", 0.6667, 0.3333, 0.1813], ["C", 0.8333, 0.6667, 0.1813], ["C", 0.8333, 0.1667, 0.1813], ["Si", 1.0, 0.5, 0.2233], ["Si", 0.1667, 0.8333, 0.2233], ["Si", 0.0, 0.0, 0.2233], ["Si", 0.1667, 0.3333, 0.2233], ["Si", 0.3333, 0.6667, 0.2233], ["Si", 0.3333, 0.1667, 0.2233], ["Si", 0.5, 0.5, 0.2233], ["Si", 0.6667, 0.8333, 0.2233], ["Si", 0.5, 1.0, 0.2233], ["Si", 0.6667, 0.3333, 0.2233], ["Si", 0.8333, 0.6667, 0.2233], ["Si", 0.8333, 0.1667, 0.2233], ["C", 0.1667, 0.6667, 0.2373], ["C", 0.3333, 0.0, 0.2373], ["C", 0.1667, 0.1667, 0.2373], ["C", 0.3333, 0.5, 0.2373], ["C", 0.5, 0.8333, 0.2373], ["C", 0.5, 0.3333, 0.2373], ["C", 0.6667, 0.6667, 0.2373], ["C", 0.8333, 0.0, 0.2373], ["C", 0.6667, 0.1667, 0.2373], ["C", 0.8333, 0.5, 0.2373], ["C", 0.0, 0.8333, 0.2373], ["C", 0.0, 0.3333, 0.2373], ["H", 0.1667, 0.6667, 0.261], ["H", 0.3333, 0.0, 0.261], ["H", 0.1667, 0.1667, 0.261], ["H", 0.3333, 0.5, 0.261], ["H", 0.5, 0.8333, 0.261], ["H", 0.5, 0.3333, 0.261], ["H", 0.6667, 0.6667, 0.261], ["H", 0.8333, 0.0, 0.261], ["H", 0.6667, 0.1667, 0.261], ["H", 0.8333, 0.5, 0.261], ["H", 0.0, 0.8333, 0.261], ["H", 0.0, 0.3333, 0.261], ["O", 0.701, 0.6666, 0.7454], ["O", 0.827, 0.7904, 0.6935], ["O", 0.769, 0.6173, 0.7978], ["Ga", 0.0541, 0.2736, 0.733], ["Ga", 0.353, 0.1882, 0.8881], ["Ga", 0.835, 0.7476, 0.8851], ["O", 0.7636, 0.928, 0.7675], ["O", 0.0223, 0.6035, 0.7957], ["Ga", 0.6597, 0.4651, 0.771], ["O", 0.9857, 0.4849, 0.6434], ["O", 0.5503, 0.277, 0.7917], ["O", 0.7959, 0.1053, 0.8193], ["Ga", 0.5113, 0.3637, 0.6641], ["Ga", 0.9096, 0.6188, 0.8249], ["O", 0.6036, 0.7639, 0.8261], ["O", 0.3115, 0.6597, 0.964], ["O", 0.0049, 0.8349, 0.7547], ["Ga", 0.587, 0.8767, 0.7468], ["O", 0.7981, 0.606, 0.8585], ["O", 0.3128, 0.17, 0.9633], ["O", 0.2878, 0.4806, 0.915], ["O", 0.5116, 0.8799, 0.9084], ["O", 0.4785, 0.4988, 0.6438], ["O", 0.6804, 0.8533, 0.9631], ["Ga", 0.1167, 0.0157, 0.7365], ["O", 0.087, 0.8052, 0.8341], ["O", 0.4804, 0.4119, 0.7501], ["Ga", 0.1067, 0.9897, 0.8294], ["Ga", 0.8012, 0.6266, 0.7157], ["Ga", 0.9955, 0.3271, 0.6693], ["O", 0.6614, 0.3509, 0.6427], ["O", 0.0244, 0.0033, 0.6451], ["O", 0.0467, 0.2131, 0.6949], ["Ga", 0.3086, 0.342, 0.9391], ["O", 0.1693, 0.3497, 0.9641], ["O", 0.8207, 0.1864, 0.9635], ["Ga", 0.7665, 0.312, 0.7268], ["Ga", 0.3316, 0.5309, 0.6688], ["Ga", 0.4539, 0.0883, 0.7694], ["O", 0.2407, 0.1608, 0.8087], ["O", 0.6816, 0.358, 0.9632], ["O", 0.8582, 0.6652, 0.6437], ["Ga", 0.1932, 0.2895, 0.7886], ["Ta", 0.6509, 0.9935, 0.9344], ["Ga", 0.8371, 0.8314, 0.9426], ["O", 0.9774, 0.2139, 0.8697], ["O", 0.8623, 0.9141, 0.865], ["O", 0.8011, 0.4851, 0.7444], ["O", 0.3812, 0.9198, 0.8544], ["O", 0.2885, 0.9111, 0.7882], ["O", 0.0638, 0.3468, 0.8073], ["O", 0.1246, 0.9956, 0.6961], ["O", 0.5702, 0.2012, 0.7319], ["Ga", 0.3383, 0.8545, 0.6627], ["Ta", 0.8254, 0.3417, 0.9352], ["O", 0.8437, 0.4027, 0.8428], ["O", 0.9867, 0.8795, 0.9109], ["Ga", 0.1197, 0.7656, 0.7696], ["O", 0.6609, 0.8295, 0.645], ["O", 0.2072, 0.6991, 0.9068], ["O", 0.1474, 0.6381, 0.7477], ["O", 0.3003, 0.8182, 0.7005], ["Ga", 0.6666, 0.8085, 0.6846], ["Ga", 0.6267, 0.4946, 0.9334], ["O", 0.8624, 0.1813, 0.6445], ["Ga", 0.8313, 0.7988, 0.7758], ["Ga", 0.8343, 0.4897, 0.6664], ["Ga", 0.4362, 0.2583, 0.7247], ["Ga", 0.1421, 0.6433, 0.7069], ["O", 0.3382, 0.1886, 0.6442], ["O", 0.1984, 0.4189, 0.7576], ["O", 0.4661, 0.6912, 0.7624], ["O", 0.4864, 0.6222, 0.6964], ["O", 0.9986, 0.9847, 0.9641], ["O", 0.5248, 0.0019, 0.964], ["Ga", 0.7057, 0.4066, 0.8684], ["Ga", 0.4971, 0.5794, 0.7354], ["O", 0.3166, 0.0232, 0.9092], ["Ta", 0.1816, 0.5511, 0.9316], ["O", 0.817, 0.6663, 0.9637], ["O", 0.8624, 0.3589, 0.692], ["O", 0.3097, 0.0978, 0.7467], ["Ga", 0.2714, 0.8135, 0.8247], ["O", 0.1793, 0.3455, 0.6453], ["O", 0.1678, 0.85, 0.9628], ["O", 0.3353, 0.6782, 0.6441], ["O", 0.1639, 0.1663, 0.9178], ["O", 0.6704, 0.4681, 0.6909], ["O", 0.5813, 0.0177, 0.7713], ["O", 0.2839, 0.6529, 0.8103], ["O", 0.7444, 0.4364, 0.9092], ["Ga", 0.1356, 0.5219, 0.7829], ["O", 0.9945, 0.4933, 0.9635], ["O", 0.9317, 0.9253, 0.8091], ["O", 0.5038, 0.2922, 0.8573], ["O", 0.3585, 0.3002, 0.6928], ["O", 0.993, 0.4044, 0.9135], ["Ga", 0.7754, 0.9227, 0.8293], ["O", 0.4907, 0.9978, 0.644], ["Ga", 0.4327, 0.2997, 0.8194], ["Ga", 0.9255, 0.2853, 0.8374], ["Ga", 0.7836, 0.1052, 0.7783], ["O", 0.9767, 0.6582, 0.6942], ["O", 0.166, 0.0914, 0.8654], ["Ga", 0.9953, 0.8328, 0.6703], ["Ta", 0.9992, 0.0802, 0.8917], ["O", 0.1659, 0.8378, 0.6447], ["O", 0.703, 0.1704, 0.9137], ["O", 0.7012, 0.68, 0.915], ["O", 0.8754, 0.2479, 0.7496], ["O", 0.0769, 0.1428, 0.7569], ["O", 0.4932, 0.4904, 0.9627], ["Ga", 0.3465, 0.877, 0.8932], ["Ga", 0.1754, 0.9982, 0.9397], ["O", 0.1643, 0.4944, 0.6909], ["Ga", 0.1719, 0.1603, 0.6718], ["Ga", 0.4521, 0.6438, 0.8043], ["O", 0.3866, 0.4417, 0.8071], ["O", 0.834, 0.0069, 0.9189], ["O", 0.6329, 0.9216, 0.7091], ["O", 0.4528, 0.3464, 0.9139]]}, "structure_after_r2scan": {"lattice_angstrom": [[9.228, 5.328, 0.0], [-9.228, 5.328, 0.0], [0.0, 0.0, 45.1]], "sites_fractional": [["Si", 0.9986, 0.4958, 0.607], ["Si", 0.1654, 0.8329, 0.6077], ["Si", 0.0021, 0.9991, 0.6085], ["Si", 0.1688, 0.3347, 0.6073], ["Si", 0.335, 0.6688, 0.6068], ["Si", 0.3328, 0.1666, 0.6074], ["Si", 0.4983, 0.5001, 0.6069], ["Si", 0.6673, 0.8318, 0.6097], ["Si", 0.5005, 0.9998, 0.6083], ["Si", 0.6659, 0.3322, 0.6061], ["Si", 0.8365, 0.664, 0.6075], ["Si", 0.8391, 0.1669, 0.6091], ["C", 0.1662, 0.6662, 0.5942], ["C", 0.333, 0.9998, 0.594], ["C", 0.1665, 0.1668, 0.5941], ["C", 0.3338, 0.5016, 0.5935], ["C", 0.5021, 0.8339, 0.594], ["C", 0.499, 0.3331, 0.5933], ["C", 0.6681, 0.6653, 0.5948], ["C", 0.8342, 0.9979, 0.595], ["C", 0.6689, 0.1657, 0.5948], ["C", 0.8336, 0.4979, 0.593], ["C", 0.0001, 0.8329, 0.5938], ["C", 0.0029, 0.3331, 0.5933], ["Si", 0.1665, 0.6666, 0.552], ["Si", 0.3331, 0.9999, 0.5521], ["Si", 0.166, 0.1664, 0.552], ["Si", 0.3332, 0.5004, 0.5516], ["Si", 0.5008, 0.8337, 0.5522], ["Si", 0.4997, 0.3332, 0.5516], ["Si", 0.6671, 0.6666, 0.5523], ["Si", 0.8333, 0.9993, 0.5527], ["Si", 0.6672, 0.166, 0.5524], ["Si", 0.8334, 0.4996, 0.5515], ["Si", 0.9999, 0.8334, 0.5519], ["Si", 0.0005, 0.333, 0.5518], ["C", 0.1667, 0.5, 0.538], ["C", 0.3333, 0.8333, 0.538], ["C", 0.1667, 1.0, 0.538], ["C", 0.3333, 0.3333, 0.538], ["C", 0.5, 0.6667, 0.538], ["C", 0.5, 0.1667, 0.538], ["C", 0.6667, 0.5, 0.538], ["C", 0.8333, 0.8333, 0.538], ["C", 0.6667, 1.0, 0.538], ["C", 0.8333, 0.3333, 0.538], ["C", 0.0, 0.6667, 0.538], ["C", 0.0, 0.1667, 0.538], ["Si", 0.1667, 0.5, 0.496], ["Si", 0.3333, 0.8333, 0.496], ["Si", 0.1667, 1.0, 0.496], ["Si", 0.3333, 0.3333, 0.496], ["Si", 0.5, 0.6667, 0.496], ["Si", 0.5, 0.1667, 0.496], ["Si", 0.6667, 0.5, 0.496], ["Si", 0.8333, 0.8333, 0.496], ["Si", 0.6667, 1.0, 0.496], ["Si", 0.8333, 0.3333, 0.496], ["Si", 0.0, 0.6667, 0.496], ["Si", 0.0, 0.1667, 0.496], ["C", 0.1667, 0.6667, 0.482], ["C", 0.3333, 0.0, 0.482], ["C", 0.1667, 0.1667, 0.482], ["C", 0.3333, 0.5, 0.482], ["C", 0.5, 0.8333, 0.482], ["C", 0.5, 0.3333, 0.482], ["C", 0.6667, 0.6667, 0.482], ["C", 0.8333, 0.0, 0.482], ["C", 0.6667, 0.1667, 0.482], ["C", 0.8333, 0.5, 0.482], ["C", 0.0, 0.8333, 0.482], ["C", 0.0, 0.3333, 0.482], ["Si", 0.1667, 0.6667, 0.4401], ["Si", 0.3333, 0.0, 0.4401], ["Si", 0.1667, 0.1667, 0.4401], ["Si", 0.3333, 0.5, 0.4401], ["Si", 0.5, 0.8333, 0.4401], ["Si", 0.5, 0.3333, 0.4401], ["Si", 0.6667, 0.6667, 0.4401], ["Si", 0.8333, 0.0, 0.4401], ["Si", 0.6667, 0.1667, 0.4401], ["Si", 0.8333, 0.5, 0.4401], ["Si", 0.0, 0.8333, 0.4401], ["Si", 0.0, 0.3333, 0.4401], ["C", 1.0, 0.5, 0.4263], ["C", 0.1667, 0.8333, 0.4263], ["C", 0.0, 0.0, 0.4263], ["C", 0.1667, 0.3333, 0.4263], ["C", 0.3333, 0.6667, 0.4263], ["C", 0.3333, 0.1667, 0.4263], ["C", 0.5, 0.5, 0.4263], ["C", 0.6667, 0.8333, 0.4263], ["C", 0.5, 1.0, 0.4263], ["C", 0.6667, 0.3333, 0.4263], ["C", 0.8333, 0.6667, 0.4263], ["C", 0.8333, 0.1667, 0.4263], ["Si", 1.0, 0.5, 0.3843], ["Si", 0.1667, 0.8333, 0.3843], ["Si", 0.0, 0.0, 0.3843], ["Si", 0.1667, 0.3333, 0.3843], ["Si", 0.3333, 0.6667, 0.3843], ["Si", 0.3333, 0.1667, 0.3843], ["Si", 0.5, 0.5, 0.3843], ["Si", 0.6667, 0.8333, 0.3843], ["Si", 0.5, 1.0, 0.3843], ["Si", 0.6667, 0.3333, 0.3843], ["Si", 0.8333, 0.6667, 0.3843], ["Si", 0.8333, 0.1667, 0.3843], ["C", 0.1667, 0.6667, 0.3703], ["C", 0.3333, 0.0, 0.3703], ["C", 0.1667, 0.1667, 0.3703], ["C", 0.3333, 0.5, 0.3703], ["C", 0.5, 0.8333, 0.3703], ["C", 0.5, 0.3333, 0.3703], ["C", 0.6667, 0.6667, 0.3703], ["C", 0.8333, 0.0, 0.3703], ["C", 0.6667, 0.1667, 0.3703], ["C", 0.8333, 0.5, 0.3703], ["C", 0.0, 0.8333, 0.3703], ["C", 0.0, 0.3333, 0.3703], ["H", 0.1667, 0.6667, 0.3466], ["H", 0.3333, 0.0, 0.3466], ["H", 0.1667, 0.1667, 0.3466], ["H", 0.3333, 0.5, 0.3466], ["H", 0.5, 0.8333, 0.3466], ["H", 0.5, 0.3333, 0.3466], ["H", 0.6667, 0.6667, 0.3466], ["H", 0.8333, 0.0, 0.3466], ["H", 0.6667, 0.1667, 0.3466], ["H", 0.8333, 0.5, 0.3466], ["H", 0.0, 0.8333, 0.3466], ["H", 0.0, 0.3333, 0.3466], ["Si", 0.9992, 0.5005, 0.0004], ["Si", 0.1656, 0.8345, 0.9988], ["Si", 0.9997, 0.9975, 0.0002], ["Si", 0.1654, 0.3339, 0.0001], ["Si", 0.3293, 0.6646, 0.9999], ["Si", 0.3298, 0.1658, 0.9995], ["Si", 0.4982, 0.4986, 0.9995], ["Si", 0.6659, 0.8339, 0.0003], ["Si", 0.5013, 0.0, 0.0001], ["Si", 0.6668, 0.3364, 0.0], ["Si", 0.8322, 0.6663, 0.0002], ["Si", 0.8324, 0.1698, 0.0005], ["C", 0.1648, 0.6675, 0.0136], ["C", 0.3341, 0.0007, 0.013], ["C", 0.1644, 0.1663, 0.0139], ["C", 0.3332, 0.4999, 0.0138], ["C", 0.4983, 0.8317, 0.0134], ["C", 0.4986, 0.3325, 0.0133], ["C", 0.6646, 0.6665, 0.0135], ["C", 0.8332, 0.0018, 0.0133], ["C", 0.6658, 0.1687, 0.0139], ["C", 0.8331, 0.5007, 0.014], ["C", 0.9989, 0.832, 0.0143], ["C", 0.9993, 0.334, 0.014], ["Si", 0.166, 0.6669, 0.0555], ["Si", 0.3335, 0.0001, 0.0553], ["Si", 0.166, 0.1664, 0.0557], ["Si", 0.3336, 0.5, 0.0556], ["Si", 0.4995, 0.8325, 0.0556], ["Si", 0.4996, 0.3328, 0.0555], ["Si", 0.6658, 0.6665, 0.0556], ["Si", 0.8336, 0.0005, 0.0556], ["Si", 0.6663, 0.1673, 0.0558], ["Si", 0.8336, 0.5003, 0.0558], ["Si", 0.9999, 0.8328, 0.0557], ["Si", 0.9999, 0.3332, 0.0558], ["C", 0.1667, 0.5, 0.0697], ["C", 0.3333, 0.8333, 0.0697], ["C", 0.1667, 1.0, 0.0697], ["C", 0.3333, 0.3333, 0.0697], ["C", 0.5, 0.6667, 0.0697], ["C", 0.5, 0.1667, 0.0697], ["C", 0.6667, 0.5, 0.0697], ["C", 0.8333, 0.8333, 0.0697], ["C", 0.6667, 1.0, 0.0697], ["C", 0.8333, 0.3333, 0.0697], ["C", 0.0, 0.6667, 0.0697], ["C", 0.0, 0.1667, 0.0697], ["Si", 0.1667, 0.5, 0.1117], ["Si", 0.3333, 0.8333, 0.1117], ["Si", 0.1667, 1.0, 0.1117], ["Si", 0.3333, 0.3333, 0.1117], ["Si", 0.5, 0.6667, 0.1117], ["Si", 0.5, 0.1667, 0.1117], ["Si", 0.6667, 0.5, 0.1117], ["Si", 0.8333, 0.8333, 0.1117], ["Si", 0.6667, 1.0, 0.1117], ["Si", 0.8333, 0.3333, 0.1117], ["Si", 0.0, 0.6667, 0.1117], ["Si", 0.0, 0.1667, 0.1117], ["C", 0.1667, 0.6667, 0.1256], ["C", 0.3333, 0.0, 0.1256], ["C", 0.1667, 0.1667, 0.1256], ["C", 0.3333, 0.5, 0.1256], ["C", 0.5, 0.8333, 0.1256], ["C", 0.5, 0.3333, 0.1256], ["C", 0.6667, 0.6667, 0.1256], ["C", 0.8333, 0.0, 0.1256], ["C", 0.6667, 0.1667, 0.1256], ["C", 0.8333, 0.5, 0.1256], ["C", 0.0, 0.8333, 0.1256], ["C", 0.0, 0.3333, 0.1256], ["Si", 0.1667, 0.6667, 0.1675], ["Si", 0.3333, 0.0, 0.1675], ["Si", 0.1667, 0.1667, 0.1675], ["Si", 0.3333, 0.5, 0.1675], ["Si", 0.5, 0.8333, 0.1675], ["Si", 0.5, 0.3333, 0.1675], ["Si", 0.6667, 0.6667, 0.1675], ["Si", 0.8333, 0.0, 0.1675], ["Si", 0.6667, 0.1667, 0.1675], ["Si", 0.8333, 0.5, 0.1675], ["Si", 0.0, 0.8333, 0.1675], ["Si", 0.0, 0.3333, 0.1675], ["C", 1.0, 0.5, 0.1813], ["C", 0.1667, 0.8333, 0.1813], ["C", 0.0, 0.0, 0.1813], ["C", 0.1667, 0.3333, 0.1813], ["C", 0.3333, 0.6667, 0.1813], ["C", 0.3333, 0.1667, 0.1813], ["C", 0.5, 0.5, 0.1813], ["C", 0.6667, 0.8333, 0.1813], ["C", 0.5, 1.0, 0.1813], ["C", 0.6667, 0.3333, 0.1813], ["C", 0.8333, 0.6667, 0.1813], ["C", 0.8333, 0.1667, 0.1813], ["Si", 1.0, 0.5, 0.2233], ["Si", 0.1667, 0.8333, 0.2233], ["Si", 0.0, 0.0, 0.2233], ["Si", 0.1667, 0.3333, 0.2233], ["Si", 0.3333, 0.6667, 0.2233], ["Si", 0.3333, 0.1667, 0.2233], ["Si", 0.5, 0.5, 0.2233], ["Si", 0.6667, 0.8333, 0.2233], ["Si", 0.5, 1.0, 0.2233], ["Si", 0.6667, 0.3333, 0.2233], ["Si", 0.8333, 0.6667, 0.2233], ["Si", 0.8333, 0.1667, 0.2233], ["C", 0.1667, 0.6667, 0.2373], ["C", 0.3333, 0.0, 0.2373], ["C", 0.1667, 0.1667, 0.2373], ["C", 0.3333, 0.5, 0.2373], ["C", 0.5, 0.8333, 0.2373], ["C", 0.5, 0.3333, 0.2373], ["C", 0.6667, 0.6667, 0.2373], ["C", 0.8333, 0.0, 0.2373], ["C", 0.6667, 0.1667, 0.2373], ["C", 0.8333, 0.5, 0.2373], ["C", 0.0, 0.8333, 0.2373], ["C", 0.0, 0.3333, 0.2373], ["H", 0.1667, 0.6667, 0.261], ["H", 0.3333, 0.0, 0.261], ["H", 0.1667, 0.1667, 0.261], ["H", 0.3333, 0.5, 0.261], ["H", 0.5, 0.8333, 0.261], ["H", 0.5, 0.3333, 0.261], ["H", 0.6667, 0.6667, 0.261], ["H", 0.8333, 0.0, 0.261], ["H", 0.6667, 0.1667, 0.261], ["H", 0.8333, 0.5, 0.261], ["H", 0.0, 0.8333, 0.261], ["H", 0.0, 0.3333, 0.261], ["O", 0.6999, 0.646, 0.7457], ["O", 0.8265, 0.7779, 0.6939], ["O", 0.77, 0.596, 0.7977], ["Ga", 0.0556, 0.2536, 0.7328], ["Ga", 0.3492, 0.176, 0.8888], ["Ga", 0.8347, 0.7311, 0.8856], ["O", 0.7654, 0.9082, 0.7667], ["O", 0.0223, 0.5828, 0.7957], ["Ga", 0.66, 0.4448, 0.7707], ["O", 0.9849, 0.4783, 0.6434], ["O", 0.5495, 0.2564, 0.7917], ["O", 0.7981, 0.0859, 0.8187], ["Ga", 0.5108, 0.3559, 0.664], ["Ga", 0.9093, 0.5976, 0.8251], ["O", 0.6084, 0.7435, 0.8241], ["O", 0.3123, 0.6538, 0.964], ["O", 0.0046, 0.814, 0.7545], ["Ga", 0.5856, 0.855, 0.7471], ["O", 0.8, 0.5903, 0.8587], ["O", 0.3119, 0.1646, 0.9633], ["O", 0.2897, 0.4707, 0.9153], ["O", 0.5113, 0.8715, 0.9087], ["O", 0.4772, 0.4906, 0.6439], ["O", 0.6797, 0.847, 0.9631], ["Ga", 0.118, 0.9947, 0.7363], ["O", 0.0872, 0.7847, 0.8336], ["O", 0.4808, 0.3915, 0.7498], ["Ga", 0.1067, 0.9694, 0.8297], ["Ga", 0.8035, 0.6127, 0.7159], ["Ga", 0.9989, 0.3184, 0.6687], ["O", 0.6605, 0.3449, 0.6426], ["O", 0.0244, 0.996, 0.6452], ["O", 0.0504, 0.2013, 0.6942], ["Ga", 0.3104, 0.3331, 0.9397], ["O", 0.1688, 0.3439, 0.9639], ["O", 0.8208, 0.1794, 0.9636], ["Ga", 0.7693, 0.2946, 0.7265], ["Ga", 0.3308, 0.523, 0.6678], ["Ga", 0.4551, 0.0679, 0.7693], ["O", 0.241, 0.1403, 0.8087], ["O", 0.682, 0.3539, 0.963], ["O", 0.8586, 0.6587, 0.6437], ["Ga", 0.1938, 0.2696, 0.7886], ["Ta", 0.649, 0.9857, 0.9349], ["Ga", 0.8353, 0.8225, 0.9429], ["O", 0.9755, 0.197, 0.8693], ["O", 0.862, 0.8972, 0.865], ["O", 0.8017, 0.4659, 0.7443], ["O", 0.379, 0.9007, 0.8546], ["O", 0.2902, 0.8911, 0.7883], ["O", 0.0641, 0.3278, 0.8071], ["O", 0.1247, 0.98, 0.6959], ["O", 0.5733, 0.1836, 0.732], ["Ga", 0.3372, 0.8463, 0.6625], ["Ta", 0.8279, 0.3339, 0.9356], ["O", 0.841, 0.3834, 0.8426], ["O", 0.985, 0.867, 0.9112], ["Ga", 0.1196, 0.746, 0.7701], ["O", 0.6622, 0.8226, 0.6452], ["O", 0.2058, 0.6859, 0.907], ["O", 0.1481, 0.6207, 0.7475], ["O", 0.2994, 0.8062, 0.7003], ["Ga", 0.6652, 0.7931, 0.6843], ["Ga", 0.627, 0.4827, 0.934], ["O", 0.8634, 0.1752, 0.6443], ["Ga", 0.8305, 0.7778, 0.7759], ["Ga", 0.8335, 0.4781, 0.6662], ["Ga", 0.4375, 0.2375, 0.7246], ["Ga", 0.1421, 0.631, 0.7067], ["O", 0.3366, 0.1829, 0.644], ["O", 0.1984, 0.3989, 0.7575], ["O", 0.466, 0.6691, 0.7623], ["O", 0.4849, 0.6058, 0.6962], ["O", 0.9986, 0.9794, 0.9638], ["O", 0.5238, 0.997, 0.964], ["Ga", 0.7056, 0.3911, 0.8687], ["Ga", 0.496, 0.5581, 0.7348], ["O", 0.3139, 0.0101, 0.9093], ["Ta", 0.1826, 0.5397, 0.9323], ["O", 0.8187, 0.6617, 0.964], ["O", 0.8632, 0.346, 0.6916], ["O", 0.3113, 0.0744, 0.7461], ["Ga", 0.2718, 0.7933, 0.8248], ["O", 0.1791, 0.3437, 0.6448], ["O", 0.1672, 0.8426, 0.963], ["O", 0.3358, 0.673, 0.6441], ["O", 0.1662, 0.1558, 0.9169], ["O", 0.6712, 0.4574, 0.6911], ["O", 0.5822, 0.9976, 0.7714], ["O", 0.2846, 0.6331, 0.8101], ["O", 0.7473, 0.4275, 0.9091], ["Ga", 0.1362, 0.5027, 0.7825], ["O", 0.9948, 0.4873, 0.9635], ["O", 0.9327, 0.9053, 0.8089], ["O", 0.5036, 0.2767, 0.8575], ["O", 0.3603, 0.2831, 0.6934], ["O", 0.9943, 0.3924, 0.9137], ["Ga", 0.7771, 0.9036, 0.8293], ["O", 0.4885, 0.9934, 0.6443], ["Ga", 0.4325, 0.2791, 0.8195], ["Ga", 0.9244, 0.2668, 0.837], ["Ga", 0.7848, 0.0843, 0.7778], ["O", 0.9762, 0.6452, 0.6943], ["O", 0.1634, 0.0734, 0.8652], ["Ga", 0.9928, 0.8212, 0.6697], ["Ta", 0.9968, 0.0647, 0.8919], ["O", 0.1652, 0.8314, 0.6448], ["O", 0.7037, 0.1624, 0.9138], ["O", 0.7002, 0.6669, 0.9152], ["O", 0.8766, 0.2275, 0.7491], ["O", 0.0812, 0.1244, 0.7565], ["O", 0.4924, 0.4831, 0.9627], ["Ga", 0.3441, 0.8642, 0.8937], ["Ga", 0.175, 0.9899, 0.9404], ["O", 0.1652, 0.484, 0.6907], ["Ga", 0.1735, 0.1456, 0.6717], ["Ga", 0.4512, 0.6216, 0.8041], ["O", 0.3857, 0.4203, 0.8069], ["O", 0.832, 0.9948, 0.9187], ["O", 0.6298, 0.9029, 0.7095], ["O", 0.4536, 0.3358, 0.9139]]}, "definitions": "The barrier for holes is the channel's valence edge less the insulator's, and that for electrons is the insulator's conduction edge less the channel's. By our own rule, the glass's valence edge passes over one filled level for every 20 anions, which in oxides usually puts it 0.2 to 0.7 eV under the highest, and with nitrogen can put it further. Its conduction edge passes over up to as many empty levels that are spread over fewer than ten atoms.", "run_times": ["r²SCAN and HSE06 on the channel's crystal (8 atoms): 8 s on 16 vCPUs (Intel Xeon).", "melt, quench and vibrations of the glass with PET-MAD, 6 runs (120 atoms): 2,611 to 5,065 s each on 4 vCPUs (AMD EPYC).", "r²SCAN relaxation of the glass in the DFT code, 6 runs (120 atoms): 136 to 478 s each on 16 vCPUs (AMD EPYC, Intel Xeon).", "levels of the glass in the DFT code, once with HSE06 and twice with dielectric-dependent PBE0, 6 runs (120 atoms): 366 to 683 s each on 16 vCPUs (AMD EPYC).", "melt and quench of the insulator on the channel with PET-MAD, 10 runs (289 atoms): 728 to 1,948 s each on 16 vCPUs (AMD EPYC, Intel Xeon).", "r²SCAN relaxation of the stack in the DFT code, 10 runs (385 atoms): 192 to 525 s each on 16 vCPUs (AMD EPYC, Intel Xeon)."]}